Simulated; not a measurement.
{"formula": "Li10N3Br", "space_group": "P-6m2", "property": "electric field gradients and quadrupole couplings", "method": {"name": "r²SCAN", "program": "dft", "known_error": "In our tests on 74 crystals, 83 quadrupole couplings of various elements lay typically 10% from the measured ones, and within 25% four times in five, though small ones can be far off."}, "notes": ["The gradients are for atoms at rest. Vzz is the tensor's principal value of largest size. A coupling is the size of eQVzz/h, for the isotope's tabulated quadrupole moment Q (Stone, IAEA, INDC(NDS)-0833, 2021). A site's number counts its element's sites in the structure's order.", "The remaining notes are on the crystal's structure and ground state.", "The gap in r²SCAN is typically 20 to 30% too narrow, by our tests."], "values": {"sites": {"Li1": {"Vzz_1e21_V_per_m2": 0.38, "asymmetry": 0.0, "isotope": "7Li", "quadrupole_coupling_size_MHz": 0.367, "highest_NQR_line_MHz": 0.184}, "Li2": {"Vzz_1e21_V_per_m2": -0.45, "asymmetry": 0.19, "isotope": "7Li", "quadrupole_coupling_size_MHz": 0.435, "highest_NQR_line_MHz": 0.219}, "Li3": {"Vzz_1e21_V_per_m2": -0.76, "asymmetry": 0.13, "isotope": "7Li", "quadrupole_coupling_size_MHz": 0.736, "highest_NQR_line_MHz": 0.369}, "Li4": {"Vzz_1e21_V_per_m2": -0.75, "asymmetry": 0.0, "isotope": "7Li", "quadrupole_coupling_size_MHz": 0.728, "highest_NQR_line_MHz": 0.364}, "N": {"Vzz_1e21_V_per_m2": -0.71, "asymmetry": 0.2, "isotope": "14N", "quadrupole_coupling_size_MHz": 0.35, "highest_NQR_line_MHz": 0.28}, "Br": {"Vzz_1e21_V_per_m2": 2.05, "asymmetry": 0.0, "Vzz_axis": "along c", "isotope": "79Br", "quadrupole_coupling_size_MHz": 15.3, "highest_NQR_line_MHz": 7.63}}}, "structure": {"cell": {"a": 7.363, "c": 3.846}, "sites": [["Li", "1a", 0, 0, 0], ["Li", "3j", 0.1653, 0.8347, 0], ["Li", "3j", 0.5547, 0.4453, 0], ["Li", "3k", 0.8415, 0.1585, 0.5], ["N", "3j", 0.8419, 0.1581, 0], ["Br", "1d", "1/3", "2/3", 0.5]], "relaxed_in": "r²SCAN", "starting_structure": "a calculated one from the Materials Project"}, "ground_state": {"method": "r²SCAN", "program": "dft", "energy_above_hull_meV_per_atom": 0, "magnetic_order": "none"}, "notes_on_the_results": {"notes": ["By Löwdin's projections, Br's p orbital along the axis of Vzz holds 1.88 electrons, and the two across it 1.88 each on average. These counts move charge from anions to cations, so they compare only between sites with like neighbours, and to about 0.03 electron. In our tests an imbalance of under 0.2 electron followed the gradient poorly."]}, "run_times": {"this_property": ["r²SCAN single point with electric field gradients (14 atoms, 250 k-points): 10 s on 4 vCPUs (AMD EPYC).", "r²SCAN single point (14 atoms, 250 k-points): 9 s on 4 vCPUs (AMD EPYC).", "Together these used 76 vCPU-seconds."]}}